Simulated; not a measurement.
{"formula": "NpCoGe2", "space_group": "Cmcm", "property": "magnetic ground state among collinear orders", "method": {"name": "r²SCAN", "program": "dft", "known_error": "On compounds of Ce, Yb and the actinides in our tests, it told rightly whether a magnet has a net moment or is an antiferromagnet in 29 of 41, and gave moments to 30 of 43 that have no magnetic order."}, "notes": ["The moments are spins alone, and a site's is that within a sphere whose radius is about 0.4 of its atom's shortest bond.", "The values with spin–orbit coupling rest on a further run, with no atom moved and the spins started along c. All the others leave it out. A small change in an actinide's spin doesn't show that the coupling matters little.", "A partly filled 5f shell has several states in r²SCAN, and a calculation can end in one that is up to 0.1 eV per atom above the lowest, with another gap and another ranking of the magnetic orders. In our tests, r²SCAN's volumes for metals with moments on uranium, plutonium or americium ran from 6% too small to 15% too large.", "The moments on neptunium are the spins alone, without the orbital moment, which opposes the spin and is usually as large or larger. The real moments on neptunium, and their order, may be quite different, and in many such metals they vanish.", "Plain r²SCAN's moments in the antiferromagnetic metals that we tested were about right where the measured ones are large, but 1 to 2 μB too high where those are about 2 μB or less. Plain r²SCAN also gives moments, small or large, to many metals that have no magnetic order.", "DFT can miss strong correlation in the 5f bands of neptunium, so the real states at the Fermi level may be quite different."], "caution": "Some of these results are doubtful; see the notes after them.", "structure": {"cell": {"a": 4.099, "b": 16.67, "c": 4.169}, "sites": [["Np", "4c", 0, 0.1091, 0.25], ["Co", "4c", 0, 0.3202, 0.25], ["Ge", "4c", 0, 0.4565, 0.25], ["Ge", "4c", 0, 0.7491, 0.25]], "relaxed_in": "r²SCAN", "starting_structure": "a calculated one from the Open Quantum Materials Database"}, "values": {"magnetic_order": "antiferromagnetic", "kind_of_order_is_decided_in_this_method": false, "net_moment_μB_per_formula_unit": 0.0, "site_moments_μB": {"Np": [3.67, -3.67], "Co": [0.15, -0.15]}, "with_spin_orbit": {"sizes_of_spin_moments_μB": {"Np": 3.48, "Co": 0.15}}, "without_it_on_the_same_k_points": {"sizes_of_spin_moments_μB": {"Np": 3.67, "Co": 0.15}}, "list_of_orders_from_another_structure_or_filling": [{"order": "the ground state's order (spins opposed in all of the Np–Np pairs at 4.10 Å, none at 4.17 Å, all at 4.19 Å and half at 5.53 Å)", "energy_meV_per_magnetic_atom": -216}, {"order": "spins opposed in none of the Np–Np pairs at 4.10 Å, none at 4.17 Å, all at 4.19 Å and none at 5.53 Å", "energy_meV_per_magnetic_atom": -172}, {"order": "spins opposed in all of the Np–Np pairs at 4.10 Å, all at 4.17 Å, half at 4.19 Å and half at 5.53 Å", "energy_meV_per_magnetic_atom": -151}, {"order": "spins opposed in all of the Np–Np pairs at 4.10 Å, none at 4.17 Å, none at 4.19 Å and half at 5.53 Å", "energy_meV_per_magnetic_atom": -48}, {"order": "parallel spins", "energy_meV_per_magnetic_atom": 0}]}, "ground_state": {"method": "r²SCAN", "program": "dft", "energy_above_hull_meV_per_atom": 0}, "notes_on_the_results": {"notes": ["By their coarse meshes of k-points, the list's energies can be several meV off.", "The runs in the list of orders had another structure, spin state or filling of the orbitals than the ground state, so their energies don't measure the coupling of its spins.", "Spins are opposed in all of the Np–Np pairs at 4.10 Å and in none at 4.17 Å. The spins form alternating (112) layers, 1.8 Å apart.", "This is the lowest state found from eight collinear starts. The list's distances and energies, per Np, are from rougher runs with fewer k-points, on the structure relaxed from parallel spins. With the full k-points, this state lies 215 meV per Np below parallel spins. Relaxing the crystal in its magnetic order failed or led to another order, so its structure is not its own minimum. The list leaves out further states, from −9.8 up.", "Its orders lie further apart than couplings of spins could put them, mostly by their fillings of the 5f orbitals, so the order is in doubt."]}}